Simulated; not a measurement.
{"formula": "Na3Co(CO3)(PO4)", "space_group": "P2_1", "property": "band gap", "method": {"name": "HSE06, without phonons or spin–orbit coupling", "program": "dft", "known_error": "In our tests on 44 magnetic insulators of 3d metals, HSE06 missed the measured gap, mostly an edge of absorption, by 0.7 eV on average, and was usually too wide."}, "notes": ["Whether the gap is direct is judged in the zone of the magnetic cell, which is twice as large as the crystal's primitive cell and folds its bands.", "Excitations within a partly filled d shell can absorb light far below this gap.", "The remaining notes are on the crystal's structure and ground state.", "r²SCAN+U can choose the wrong magnetic order, or give one to a crystal that really has none.", "With a U, an order of the d orbitals can distort a crystal far more than it really does."], "structure": {"cell": {"a": 5.103, "b": 6.612, "c": 8.879, "beta": 90.35}, "sites": [["Na", "2a", 0.2327, 0, 0.0814], ["Na", "2a", 0.2494, 0.2514, 0.7364], ["Na", "2a", 0.2487, 0.7469, 0.7364], ["Co", "2a", 0.2176, 0.5035, 0.3561], ["C", "2a", 0.2723, 0.4997, 0.0624], ["P", "2a", 0.2969, 0.9994, 0.4135], ["O", "2a", 0.0483, 0.5031, 0.1293], ["O", "2a", 0.1613, 0.9973, 0.5671], ["O", "2a", 0.2198, 0.1859, 0.3187], ["O", "2a", 0.2226, 0.8132, 0.3166], ["O", "2a", 0.2834, 0.4991, 0.9181], ["O", "2a", 0.4024, 0.4984, 0.5598], ["O", "2a", 0.4828, 0.4965, 0.1431]], "relaxed_in": "r²SCAN+U (U = 2.3 eV on Co)", "starting_structure": "a calculated one from the Materials Project"}, "values": {"band_gap_eV": 4.88, "gap_type": "direct", "least_direct_gap_eV": 4.88, "sizes_of_the_largest_moments_within_atomic_spheres_μB": {"Co": 2.62}}, "ground_state": {"method": "r²SCAN+U", "program": "dft", "energy_above_hull_meV_per_atom": 0, "band_gap_eV": 3.7, "magnetic_order": "antiferromagnetic"}, "notes_on_the_results": {"notes": ["The remaining notes are on the crystal's structure and ground state.", "The crystal's structure is within 0.1 Å of space group P2_1/m.", "The crystal's relaxation began in space group P2_1/m with 26 atoms in the primitive cell, and didn't keep that symmetry."]}, "run_times": {"this_property": ["HSE06 single point with band energies (52 atoms, 12 k-points, bands at 4 k-points, spin-polarised): 3.0 min on 32 vCPUs (AMD EPYC)."]}}